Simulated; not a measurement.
{"formula": "PbBiBS4", "space_group": "P2_1", "property": "refractive index and optical absorption", "method": {"name": "r²SCAN with spin–orbit coupling, by independent particles, with the shift that would give HSE06's gap without the coupling, and without excitons, local fields or phonons", "program": "dft", "known_error": "In our tests it missed 15 measured gaps of compounds of Tl, Pb or Bi by 0.4 eV on average, mostly too low, and eight refractive indices were 4% too high."}, "notes": ["Each transition is smeared by 0.1 eV, which limits how well an onset is placed.", "Local fields would lower the index and the absorption most for light polarised perpendicular to its chains.", "The remaining notes are on the crystal's structure and ground state.", "Without spin–orbit coupling, the gap in r²SCAN+rVV10 of a compound of Pb, Bi or Po can be far wider than the real one, as it is in PbTe and Bi₂Te₃.", "With spin–orbit coupling a gap in r²SCAN+rVV10 is usually too narrow, so it needn't be nearer the real one than the gap without."], "structure": {"cell": {"a": 5.963, "b": 6.268, "c": 9.165, "beta": 107.67}, "sites": [["Pb", "2a", 0.2451, 0, 0.445], ["Bi", "2a", 0.1808, 0.949, 0.8537], ["B", "2a", 0.3424, 0.4386, 0.8051], ["S", "2a", 0.0671, 0.4287, 0.8498], ["S", "2a", 0.1089, 0.431, 0.419], ["S", "2a", 0.4909, 0.1939, 0.7836], ["S", "2a", 0.4923, 0.684, 0.7935]], "relaxed_in": "r²SCAN+rVV10", "starting_structure": "a calculated one from the Materials Project"}, "values": {"refractive_index_at_long_wavelengths": 2.88, "electronic_permittivity": 8.3, "refractive_index_at_589_nm": 3.31, "refractive_index_at_589_nm_by_polarisation": {"perpendicular to the ab plane": 3.02, "along a": 3.22, "along b": 3.66}, "birefringence_at_long_wavelengths": 0.382, "birefringence_at_589_nm": 0.648, "abbe_number": null, "onset_of_direct_absorption_at_1_per_μm_eV": 2.3, "onset_above_band_gap_eV": 0.13, "onset_of_direct_absorption_at_10_per_μm_eV": 2.7, "direct_absorption_at_589_nm_per_μm": 0, "efficiency_of_an_ideal_solar_cell_0.5_μm_thick_by_direct_absorption_percent": 15.3}, "ground_state": {"method": "r²SCAN+rVV10", "program": "dft", "energy_above_hull_meV_per_atom": 8, "magnetic_order": "none"}, "notes_on_the_results": {"notes": ["Every transition is moved up by 0.40 eV, which without the coupling would make the least direct gap 2.82 eV, as in HSE06. The coupling narrows r²SCAN's least direct gap by 0.56 eV, to 1.86 eV, which the shift makes 2.26 eV. It narrows r²SCAN's band gap by 0.43 eV, and the same change turns the 2.60 eV in HSE06 into 2.17 eV.", "The polarisations' onsets lie close together: their spread, from where one reaches 1 per μm to where all do, is 0.07 eV.", "Up to 9 eV, the mean ε₂, smoothed by 0.1 eV, has peaks of 11 at 3.9 eV and 11 at 4.8 eV.", "The mean index rises by 0.5338 from 656 to 486 nm, for an Abbe number of 4.3, which doesn't count, since the crystal absorbs at or near those wavelengths.", "Sunlight (AM1.5G) offers 11.1 mA/cm² above the band gap of 2.17 eV, of which a film 500 nm thick on a mirror, with no reflection at its front, absorbs 8.9 by direct transitions. With only the radiative loss of a perfect absorber with that gap, a film's efficiency would be 15.3%.", "Without the coupling, by the same functional and shift, absorption would reach 1 per μm at 2.90 eV, which is 0.30 eV above its band gap of 2.60 eV; the spread between polarisations would be 0.18 eV; the index at 589 nm would be 3.09; the Abbe number would be 7.3; a film's efficiency would be 5.3%."]}, "run_times": {"this_property": ["r²SCAN single point, 2 runs (14 atoms): 24 s (30 k-points) and 27 s (120 k-points) on 4 vCPUs (Intel Xeon).", "r²SCAN single point with band energies, 3 runs (14 atoms, 30 k-points): from 10 s (bands at 47 k-points) to 21 s (bands at 101 k-points) on 16 vCPUs (Intel Xeon), summing to 43 s.", "HSE06 single point with band energies (14 atoms, 30 k-points, bands at 11 k-points): 49 s on 16 vCPUs (Intel Xeon).", "r²SCAN+SOC single point with band energies (14 atoms, 30 k-points, with a search for the band edges over many further k-points): 47 s on 16 vCPUs (Intel Xeon).", "r²SCAN+SOC single point with independent-particle optics (14 atoms, 36 k-points, 972-point k-mesh for the optics, 234 bands): 12 min on 16 vCPUs (Intel Xeon).", "r²SCAN single point with independent-particle optics (14 atoms, 36 k-points, 972-point k-mesh for the optics, 117 bands): 1.9 min on 16 vCPUs (Intel Xeon).", "r²SCAN single point with independent-particle optics (14 atoms, 60 k-points, 117 bands, k·p interpolation between the k-points): 2.6 min on 4 vCPUs (Intel Xeon).", "Together these used 4.7 vCPU-hours."]}}